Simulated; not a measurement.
{"property": "capture of carriers at a defect's level", "host": "3C-SiC", "formula": "SiC", "space_group": "F-43m", "defect": "vanadium (V, which isn't a vacancy) on a site of Si", "symbol": "V_Si", "level": "(+1/0)", "series": ["Capture at the levels of V_Si in 3C-SiC", "Capture at the (+1/0) level of V_Si in 3C-SiC, alone and with a neighbouring defect", "Capture at the (+1/0) level of defects on a site of Si in 3C-SiC", "Capture at the (+1/0) level of V on a group-IV site, in several hosts"], "method": "Every value is calculated by DFT, and not measured, in our plane-wave PAW DFT code. Each is under its method's name: the screened hybrid HSE06; DD-r²SCAN, which is r²SCAN with a share of 1/ε∞ = 0.153 of unscreened exact exchange; the middle-range hybrid HISS; or plain r²SCAN, whose gap is too narrow. The cell has 216 sites, on r²SCAN's lattice, with a shifted 2×2×2 k-mesh and smooth cutoffs centred on 390 eV (HSE06, DD-r²SCAN, HISS and r²SCAN). Each charge's start came from a search of many sites, shapes and spins in r²SCAN and HSE06, on an earlier build. HSE06 relaxed those starts. To find two states that a downhill path joins, one charge's structure is then given the other charge and relaxed. Each method relaxed both states at those spins, and followed each along the line through the minima, with closed shells kept unpolarised. Lower electronic states were searched for at both minima's structures, and not at the other points. The points take a looser SCF tolerance than the default, which moved a test's energy by under 0.2 meV. Where the carrier leaves its orbital on the defect, the difference of the two curves is extended as a straight line. Levels have Kumagai and Oba's correction (Phys. Rev. B 89, 195205), and count from that method's own band edges. The ions beyond the cell are added, as a second vibration that a point charge displaces, to the relaxation energies, Huang–Rhys factors, light, barriers and cross-sections. Cross-sections follow Alkauskas, Yan and Van de Walle (Phys. Rev. B 90, 075202), on each method's anharmonic curves. All take HSE06's electron–phonon coupling with the bands within 26 meV of the edge, uncorrected for the cell's charge, and a point charge's Sommerfeld factor at HSE06's harmonic mean mass. That analysis is by our own code. There is no spin–orbit coupling, dispersion term, vibrational entropy or narrowing of the gap by vibrations.", "lab_check": {"result": "This kind missed most of the marks that were set before it was compared with measurements. Only its levels passed. The figures are HSE06's, mostly for Si, Ge and GaN, and no gate oxide or silicon nitride was checked.", "levels": "Passed in HSE06 and DD-r²SCAN, and missed in the other two. 55 of 57 were found, and missed by 0.13 eV on average (10% of the gap), and by up to 0.67. DD-r²SCAN's missed by 0.13, HISS's by 0.18 and r²SCAN's by 0.28. Differences within a host missed by 0.14 eV, which is 90% of their mean size, though those over 0.2 eV had the right sign in 93% of pairs. The only three in oxides (Ga₂O₃ and ZnO) were all about 0.4 eV too shallow (34 to 71% of their depth). HSE06's gaps of GaN and AlN are 8% too narrow, and the other hybrids' 5 to 16% too wide. Oxides' gaps may be further off.", "relaxation_energies": "Missed. 20 were too large by 0.17 eV on average (53% of the measured mean), as an offset and not a factor, and the other hybrids' were larger still. In GaN about 0.07 eV of that comes from how the measured ones are defined. Changes within a host were good to 28%, and those over 0.1 eV had the right sign in 96% of pairs. Ten phonon energies were 37% too low, largely as they leave out the ions beyond the cell.", "light": "Missed. All 16 energies were too low, by 0.45 eV on average (17%; DD-r²SCAN's missed by 12% and HISS's by 11%) and by up to 1.3 in ZnO, though changes over 0.2 eV within a host all had the right sign. Ten widths in GaN were within 11% on average, but their order was unreliable.", "cross_sections": "Missed badly. 30 of 44 got a value. The 16 that release under three times their relaxation energy were off by a median factor of 10, and by up to 10⁵. The other 14 were off by a median factor of about 6,000, and by up to 10¹⁰ or more, nearly all too low, as were all 7 at attractive centres.", "barriers": "Missed. The cross-sections' own had a value for only 11, which missed by 0.02 eV on average, or as much as their size. Of the 16 classical barriers on the curves, 8 were under 0.1 eV, and the rest were 0.12 to 2.3 eV. So a high barrier or a small cross-section here doesn't show that the real capture is slow."}, "known_error": "A random sample, of 69 levels of 25 defects, was repeated in HSE06 in a cell about twice as large, at one k-point. In gaps over 2 eV the levels moved by 0.3% of the gap on average, the relaxation energies by 1.5% of their mean and the barriers by 5% of theirs. In narrower gaps those were 1.3%, 7% and 27%, the last mostly in a few cases. Cross-sections typically moved under twofold, but at worst by over 10⁵ (in Ge). By the later, fuller set of those repeats, about one in nine distances between the minima, and one in seven Huang–Rhys factors, moved by 10% or more. Searching 26 crossings in all coordinates changed their barriers by about 20% of their mean, and lowered 5 by over 0.1 eV. In a small cell, VASP's HSE06 repeated 172 sums of the two relaxation energies to 0.3% of their mean in the wider gaps, and to 0.5% in the narrower. In one more it ended in another electronic state, and was 55% higher. A barrier that rests on an extended curve is rough. Searching 61 defects again, with three times the random moves, found a lower state at 7 of their 183 stable charges (4%).", "definitions": "Q is the mass-weighted distance along the straight line from the higher charge's minimum (x = 0) to the lower's (x = 1). A charge's relaxation energy is its energy at the other's structure above its own minimum. Its phonon energy is from the cell's curvature along Q about that minimum, and its Huang–Rhys factor counts the phonons in its relaxation. A barrier on the curves is the least classical energy at which the two states meet, with the carrier at its band's edge. Tunnelling or a crossing off the line can make a real activation energy far lower, and a repulsive centre's field adds to it. Marcus's is (released − λ)²/4λ, for the mean relaxation energy λ, where the two are within twofold. A capture is inverted if it releases more than the final charge's relaxation energy. Light's energies are vertical ones, between the level and that band's edge. They're given where they lie in the gap and both charges keep the carrier on the defect, and don't show that it glows. A width is at half height, for a Gaussian. It takes one vibration along the line for all those in the cell, and so is narrower than they would give wherever soft and stiff ones both take part. A cross-section is for direct capture by many phonons alone, into one final structure, and is the coefficient over √(3kT/m), with the density-of-states mass. It leaves out capture through excited or hydrogen-like states, other vibrations, Auger capture and light, so a real one can be far larger. The carrier is taken to be in its band, though many oxides trap holes by themselves. A host's atom between the sites, with an empty site beside it, has sometimes just swung aside by about 1 Å, with its bonds whole. A small v is a vacancy.", "band_gap_eV": {"HSE06": 2.23, "DD-r²SCAN": 2.6, "HISS": 2.75, "r²SCAN": 1.72}, "level_above_valence_band_eV": {"HSE06": 1.16, "DD-r²SCAN": 1.3, "HISS": 1.12, "r²SCAN": 1.07}, "distance_between_the_minima_u½Å": {"HSE06": 0.59, "DD-r²SCAN": 0.59, "HISS": 0.62, "r²SCAN": 0.55}, "longest_move_of_an_atom_Å": {"HSE06": 0.05, "DD-r²SCAN": 0.05, "HISS": 0.06, "r²SCAN": 0.05}, "part_of_each_relaxation_energy_from_ions_beyond_the_cell_eV": 0.08, "states": [{"charge": 1, "net_spin_μB": 0, "structure_in_HSE06": "One V lies on a 4-fold site of Si, with 4 C at 1.91 Å.", "relaxation_energy_eV": {"HSE06": 0.35, "DD-r²SCAN": 0.35, "HISS": 0.39, "r²SCAN": 0.31}, "phonon_energy_meV": {"HSE06": 82, "DD-r²SCAN": 82, "HISS": 83, "r²SCAN": 80}, "Huang_Rhys_factor": {"HSE06": 4.0, "DD-r²SCAN": 4.0, "HISS": 4.3, "r²SCAN": 3.5}}, {"charge": 0, "net_spin_μB": 1, "structure_in_HSE06": "One V lies on a 4-fold site of Si, with 4 C at 1.96 Å.", "relaxation_energy_eV": {"HSE06": 0.36, "DD-r²SCAN": 0.36, "HISS": 0.4, "r²SCAN": 0.31}, "phonon_energy_meV": {"HSE06": 81, "DD-r²SCAN": 81, "HISS": 83, "r²SCAN": 80}, "Huang_Rhys_factor": {"HSE06": 4.1, "DD-r²SCAN": 4.1, "HISS": 4.5, "r²SCAN": 3.6}}], "electron_capture": {"reaction": "V_Si(+1) + e⁻ → V_Si(0)", "centre": "attractive", "energy_released_eV": {"HSE06": 1.06, "DD-r²SCAN": 1.3, "HISS": 1.63, "r²SCAN": 0.65}, "barrier_rests_on_an_extended_curve_in": "HISS", "barrier_on_the_curves_eV": {"r²SCAN": 0.09}, "Marcus's_barrier_eV": {"HSE06": 0.35, "DD-r²SCAN": 0.62, "HISS": 0.98, "r²SCAN": 0.09}, "emitted_light_eV": {"HSE06": 0.7, "DD-r²SCAN": 0.94, "HISS": 1.23, "r²SCAN": 0.34}, "its_width_at_0_K_eV": {"HSE06": 0.43, "DD-r²SCAN": 0.43, "HISS": 0.45}, "absorbed_light_that_frees_the_carrier_eV": {"HSE06": 1.41, "DD-r²SCAN": 1.65, "HISS": 2.02, "r²SCAN": 0.96}, "doubts_on_the_cross_section": "The coupling along the line is very weak, as it is where symmetry forbids it, so other vibrations, or a band just past the edge, may carry the capture. An attractive centre often captures much faster through its hydrogen-like states.", "direct_multiphonon_cross_section_at_300_K_cm²": {"HSE06": 4.6e-23, "DD-r²SCAN": 3.1e-24, "HISS": "under 1e-24", "r²SCAN": 8.2e-22}, "in_HSE06": {"coupling_eV_per_u½Å": 0.0, "coupling_taken_at": "V_Si(0)", "Sommerfeld_factor_at_300_K": 8.8, "coefficient_at_300_K_cm³_per_s": 9.6e-16, "cross_section_cm²": {"150 K": 7.9e-23, "450 K": 4.3e-23}, "its_activation_energy_near_300_K_eV": -0.01}}, "hole_capture": {"reaction": "V_Si(0) + h⁺ → V_Si(+1)", "centre": "neutral", "energy_released_eV": {"HSE06": 1.16, "DD-r²SCAN": 1.3, "HISS": 1.12, "r²SCAN": 1.07}, "Marcus's_barrier_eV": {"HSE06": 0.46, "DD-r²SCAN": 0.63, "HISS": 0.34, "r²SCAN": 0.46}, "emitted_light_eV": {"HSE06": 0.81, "DD-r²SCAN": 0.95, "HISS": 0.73, "r²SCAN": 0.76}, "its_width_at_0_K_eV": {"HSE06": 0.41, "DD-r²SCAN": 0.41, "HISS": 0.43, "r²SCAN": 0.39}, "absorbed_light_that_frees_the_carrier_eV": {"HSE06": 1.52, "DD-r²SCAN": 1.66, "HISS": 1.52, "r²SCAN": 1.38}, "doubts_on_the_cross_section": "In HSE06 the capture releases over three times its relaxation energy, where one vibration gives far too little, and other routes usually take over. The coupling along the line is very weak, as it is where symmetry forbids it, so other vibrations, or a band just past the edge, may carry the capture.", "direct_multiphonon_cross_section_at_300_K_cm²": {"HSE06": 2.1e-23, "DD-r²SCAN": 3.6e-24, "HISS": 7.4e-23, "r²SCAN": 2.5e-23}, "its_range_among_the_hybrids_in_decades": 1.3, "in_HSE06": {"coupling_eV_per_u½Å": 0.0001, "coupling_taken_at": "V_Si(+1)", "Sommerfeld_factor_at_300_K": 1.0, "coefficient_at_300_K_cm³_per_s": 1.8e-16, "cross_section_cm²": {"150 K": 2.4e-23, "450 K": 2.6e-23}, "its_activation_energy_near_300_K_eV": 0.0}}, "agreement_between_methods": {"the_level_lies": {"in the gap's upper half": "HSE06, DD-r²SCAN and r²SCAN", "in the gap's lower half": "HISS"}, "the_lower_barrier_on_the_curves_is": {"the electron's": "HSE06, DD-r²SCAN and r²SCAN", "the hole's": "HISS"}, "the_electron's_capture_is": {"inverted": "HSE06, DD-r²SCAN, HISS and r²SCAN"}, "the_hole's_capture_is": {"inverted": "HSE06, DD-r²SCAN, HISS and r²SCAN"}, "range_of_λ_among_the_hybrids_as_percent_of_its_mean": 11}, "atoms_in_HSE06": {"orbital_that_takes_the_carrier": "By Löwdin's projections at x = 0.5 and one k-point, which can make like atoms differ, it has 81% on V1 (mostly d), and 1% on the half of the atoms that is furthest from the defect.", "bonds_and_near_distances_that_change_most_Å_from_+1_to_0": ["C2–V1 1.910 → 1.962", "C1–V1 1.910 → 1.962", "C3–V1 1.910 → 1.962", "C4–V1 1.910 → 1.962", "Si1–C2 1.909 → 1.873", "Si2–C2 1.909 → 1.873"], "columns": "atom | place at x = 0, in Å from the defect's middle | move to x = 1, in Å | moments at x = 0 and 1, in μB | Bader charges likewise", "nearest_atoms": ["V1 | 0.00 0.00 0.00 | 0.00 0.00 0.00 | 0.00 0.94 | 1.73 1.66", "C1 | -1.10 -1.10 1.10 | -0.04 -0.02 0.02 | 0.00 0.00 | -2.42 -2.56", "C2 | 1.10 -1.10 -1.10 | 0.04 -0.02 -0.02 | 0.00 0.00 | -2.42 -2.56", "C3 | 1.10 1.10 1.10 | 0.04 0.02 0.02 | 0.00 0.00 | -2.42 -2.56", "C4 | -1.10 1.10 -1.10 | -0.04 0.02 -0.02 | 0.00 0.00 | -2.42 -2.56", "Si1 | 2.19 0.02 -2.19 | 0.00 -0.02 0.00 | 0.00 0.01 | 2.85 2.85", "Si2 | 2.19 -2.19 0.02 | 0.00 0.00 -0.02 | 0.00 0.01 | 2.85 2.85"]}, "curves_in_HSE06": {"columns": "x | Q in u½Å | the cell's energy in eV above its own minimum, of V_Si(+1) | of V_Si(0). Brackets mark a point that the curve leaves out, as one charge's electrons are changing their state there or before it, and a dash one that wasn't obtained.", "points": ["-2.95 | -1.74 | 2.609 | (3.963)", "-2.19 | -1.29 | 1.408 | 2.891", "-1.45 | -0.86 | 0.607 | 1.697", "-0.71 | -0.42 | 0.144 | 0.822", "0.00 | 0.00 | 0.000 | 0.277", "0.25 | 0.15 | 0.017 | 0.156", "0.50 | 0.29 | 0.068 | 0.069", "0.75 | 0.44 | 0.153 | 0.017", "1.00 | 0.59 | 0.270 | 0.000", "1.71 | 1.01 | 0.779 | 0.138", "2.49 | 1.47 | 1.613 | 0.596", "3.29 | 1.94 | 2.763 | 1.396", "4.13 | 2.44 | 4.287 | 2.595"]}, "host_crystal": {"primitive_cell_Å": ["2.1783 -2.1783 0.0000", "-2.1783 0.0000 -2.1783", "2.1783 2.1783 0.0000"], "supercell_matrix": [[-3, 0, 3], [-3, 0, -3], [-3, -6, -3]], "nearest_image_Å": 13.1, "means_over_directions_in_r²SCAN": {"optical_permittivity": 6.55, "static_permittivity": 9.86, "mean_longitudinal_optical_phonon_meV": 121}, "masses_of_one_band_and_valley_in_HSE06": {"electron": {"density_of_states": 0.32, "harmonic_mean": 0.28}, "hole": {"density_of_states": 1.7, "harmonic_mean": 0.46}}}, "run_times": ["HSE06 relaxation and search for lower electronic states in our DFT code, 3 runs (216 atoms): 31 to 49 s each on one H100.", "HSE06 in our DFT code: both charges' relaxations, the points of both curves, and the searches for lower electronic states (216 atoms): 294 s on one H100.", "HSE06 relaxation of the perfect supercell, and band edges in the primitive cell, in our DFT code (216 atoms): 14 s on one H200.", "HSE06 electron–phonon couplings with the band edges in our DFT code (216 atoms): 180 s on one H100.", "DD-r²SCAN in our DFT code: both charges' relaxations, the points of both curves, and the searches for lower electronic states (216 atoms): 352 s on one H100.", "DD-r²SCAN relaxation of the perfect supercell, and band edges in the primitive cell, in our DFT code (216 atoms): 19 s on one H200.", "HISS in our DFT code: both charges' relaxations, the points of both curves, and the searches for lower electronic states (216 atoms): 440 s on one H100.", "HISS relaxation of the perfect supercell, and band edges in the primitive cell, in our DFT code (216 atoms): 27 s on one H200.", "r²SCAN in our DFT code: both charges' relaxations, the points of both curves, and the searches for lower electronic states (216 atoms): 1,586 s on 32 vCPUs (AMD EPYC 9755).", "r²SCAN relaxation of the perfect supercell, and band edges in the primitive cell, in our DFT code (216 atoms): 22 s on 32 vCPUs (AMD EPYC)."]}